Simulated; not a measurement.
{"material": "monolayer BiOBr on RuO₂(110)", "family": "contacts to monolayer semiconductors", "design": {"channel": "BiOBr", "contact": "RuO2", "face": null}, "system": "monolayer BiOBr on RuO₂(110)", "channel": "BiOBr", "contact": "RuO₂", "contact_structure": "rutile", "contact_face": "(110)", "method": "One unstrained sheet on a slab of the contact, relaxed in r²SCAN+rVV10 by our DFT code, with 0.1 eV of Gaussian smearing, from a structure that the learned potential PET-MAD had chosen and relaxed. The Fermi level and the electrostatic potential are from r²SCAN+rVV10 single points in our DFT code. The work of separation is from r²SCAN+rVV10 single points on the whole and its two parts, in our DFT code. The free sheet's HSE06 band edges, from our DFT code, with spin–orbit shifts from HSE06 runs with and without the coupling in our DFT code, are placed by the electrostatic potential at the sheet's innermost atoms. The values are the cells' weighted mean. The check against measurements used spin–orbit shifts from r²SCAN+rVV10 in VASP, and wasn't repeated with the shifts that are used here.", "check_against_measurements": {"summary": "Against published spectra of 18 monolayers on clean conductors (such as those of Bruix et al.), hole barriers were 0.20 eV off (root mean square, and 0.64 at worst), and the change from one channel to another 0.13 eV off, while three monolayer transistors' electron barriers (Xing et al. and Liu et al.) were 0.16 to 0.63 eV under the calculated ones. The change from one contact to another is much less sure: in those spectra it was 0.23 eV off, no better than predicting no change (0.20), and in devices, mostly of thicker flakes that were calculated as one sheet, it was 0.34 eV off against 0.42, a gain that rests on one laboratory's series, with only 5 of 14 large calculated changes measured at half their size or more. One more measured contact gave no result, as its relaxation didn't settle. A later comparison, with one spectrum each of MoSSe, WSSe, PtTe₂, phosphorene, arsenene and PbI₂ (such as that of Sakano et al.), was worse: their hole barriers were 0.38 eV off (0.73 for phosphorene), and a change of channel 0.41 eV, against 0.73 for predicting none. Beyond those, only the dichalcogenides of Mo and W, PtSe₂, InSe and GaSe were compared. The other properties, the metallic compounds and most of the other contacts weren't.", "properties": {"electron barrier": {"bar": "missed, with an error of 0.23 eV in a change of contact in spectra, against 0.20 for predicting no change, though it met the bar in devices and, over all the spectra, for a change of channel", "least_change_taken_as_resolved": "0.45 eV"}, "hole barrier": {"bar": "missed, with an error of 0.23 eV in a change of contact in spectra, against 0.20 for predicting no change, though it met the bar in devices and, over all the spectra, for a change of channel", "least_change_taken_as_resolved": "0.45 eV"}}, "failed": {"a barrier's change between two contacts, against spectra": "an error in a change of 0.23 eV, against a bar of 0.40 and 0.20 for predicting no change, though it beat that against devices"}}, "limits": "This is an ideal, clean and static contact to an undoped sheet, unlike a metal that is evaporated straight onto one. The free sheet's edges are moved rigidly, which leaves out the contact's screening of the gap and the mixing of their states. Barriers read from transistors can be far lower. Only pure Fe, Co and Ni have spin, and no charge density wave is looked for, though a contact's free top layer can relax into one. The sheet can shift one thin slab's work function by up to about 0.3 eV.", "definitions": "The electron barrier is the sheet's conduction edge less the Fermi level, and the hole barrier the Fermi level less its valence edge. The spacing is between the two facing planes of atoms. The work of separation parts the two without letting either relax.", "free_sheet": {"structure": "matlockite type", "lattice_A": [3.898, 3.898], "ionisation_energy_eV": 7.879, "electron_affinity_eV": 4.886}, "values": {"electron_barrier_eV": 0.245, "hole_barrier_eV": 2.749, "work_function_of_slab_underside_eV": 5.475, "vacuum_level_change_on_adding_sheet_eV": -0.314, "rigid_work_of_separation_J_per_m2": 0.41, "spacing_between_outer_planes_A": 2.177}, "cells": [{"contact_thickness": "9 planes", "contact_strains": [-0.0074, -0.024], "area_A2": 75.99, "weight": 0.5, "values": {"electron_barrier_eV": 0.243, "hole_barrier_eV": 2.751, "work_function_of_slab_underside_eV": 5.476, "vacuum_level_change_on_adding_sheet_eV": -0.317, "rigid_work_of_separation_J_per_m2": 0.414, "spacing_between_outer_planes_A": 2.168}, "largest_force_eV_per_A": 0.035, "structure_from_learned_potential": {"cell_A": [[3.898, 7.797, 0.0], [-7.797, 3.898, 0.0], [0.0, 0.0, 30.619]], "symbols": ["Bi", "Br", "Bi", "O", "O", "Br", "Bi", "Br", "Bi", "O", "O", "Br", "Bi", "Br", "Bi", "O", "O", "Br", "Bi", "Br", "Bi", "O", "O", "Br", "Bi", "Br", "Bi", "O", "O", "Br", "O", "O", "O", "O", "O", "O", "O", "O", "O", "O", "O", "O", "Ru", "Ru", "Ru", "Ru", "Ru", "Ru", "Ru", "Ru", "O", "O", "O", "O", "O", "O", "O", "O", "O", "O", "O", "O", "O", "O", "O", "O", "Ru", "Ru", "Ru", "Ru", "Ru", "Ru", "Ru", "Ru", "O", "O", "O", "O", "O", "O", "O", "O", "O", "O", "O", "O", "O", "O", "O", "O", "Ru", "Ru", "Ru", "Ru", "Ru", "Ru", "Ru", "Ru", "O", "O", "O", "O"], "positions_A": [[-0.714, 10.466, 21.998], [1.218, 12.409, 23.616], [1.235, 12.424, 19.478], [-0.735, 12.4, 20.701], [1.23, 10.47, 20.704], [-0.703, 10.3, 17.737], [-0.734, 14.343, 22.009], [1.225, 16.303, 23.596], [1.208, 16.296, 19.522], [-0.737, 16.302, 20.792], [1.206, 14.333, 20.769], [-0.727, 14.494, 17.919], [3.173, 6.579, 22.018], [5.123, 8.507, 23.619], [5.121, 8.494, 19.494], [3.19, 8.524, 20.718], [5.14, 6.59, 20.746], [3.17, 6.458, 18.039], [3.171, 10.454, 21.983], [5.117, 12.408, 23.606], [5.152, 12.429, 19.506], [3.152, 12.386, 20.739], [5.106, 10.434, 20.719], [3.092, 10.6, 17.379], [3.17, 14.344, 22.016], [5.125, 16.3, 23.611], [5.082, 16.286, 19.49], [3.194, 16.319, 20.775], [5.129, 14.362, 20.778], [3.18, 14.395, 18.133], [0.977, 6.833, 15.671], [-1.953, 5.817, 15.653], [-0.006, 0.054, 15.645], [-4.87, 4.842, 15.651], [-4.758, 9.403, 14.568], [0.133, 4.525, 14.544], [-1.853, 10.37, 14.531], [-2.81, 3.539, 14.534], [-2.088, 1.329, 14.539], [-1.102, 8.146, 14.562], [0.877, 2.305, 14.524], [-4.012, 7.166, 14.554], [2.428, 7.324, 14.554], [-0.485, 6.33, 14.553], [-6.336, 4.391, 14.539], [-3.411, 5.346, 14.549], [1.958, 3.899, 14.426], [-0.969, 2.92, 14.49], [-2.931, 8.771, 14.43], [-3.914, 1.956, 14.444], [0.975, 6.822, 13.254], [-1.949, 5.848, 13.254], [0.0, 0.0, 13.254], [-4.873, 4.873, 13.254], [-3.898, 1.949, 12.555], [-2.924, 8.772, 12.555], [-0.975, 2.924, 12.555], [1.949, 3.898, 12.555], [2.057, 8.448, 11.315], [-0.867, 7.473, 11.315], [-6.714, 5.524, 11.315], [-3.79, 6.498, 11.315], [-3.032, 4.223, 11.315], [-5.956, 3.248, 11.315], [-0.108, 5.197, 11.315], [2.816, 6.172, 11.315], [-2.436, 2.436, 11.314], [-1.462, 9.259, 11.314], [0.487, 3.411, 11.314], [-4.386, 8.284, 11.314], [0.975, 6.822, 11.314], [-1.949, 5.848, 11.314], [0.0, 0.0, 11.314], [-4.873, 4.873, 11.314], [-3.898, 1.949, 10.05], [-2.924, 8.772, 10.05], [-0.975, 2.924, 10.05], [1.949, 3.898, 10.05], [-4.873, 4.873, 9.396], [0.0, 0.0, 9.396], [-1.949, 5.848, 9.396], [0.975, 6.822, 9.396], [-2.816, 3.574, 8.063], [-1.841, 10.397, 8.063], [0.108, 4.549, 8.063], [-4.765, 9.422, 8.063], [-4.006, 7.146, 8.063], [0.867, 2.273, 8.063], [-1.083, 8.121, 8.063], [-2.057, 1.299, 8.063], [-3.411, 5.36, 8.13], [-6.335, 4.386, 8.13], [-0.487, 6.335, 8.13], [2.436, 7.31, 8.13], [-3.898, 1.949, 8.13], [-2.924, 8.772, 8.13], [-0.975, 2.924, 8.13], [1.949, 3.898, 8.13], [-4.873, 4.873, 7.0], [0.0, 0.0, 7.0], [-1.949, 5.848, 7.0], [0.975, 6.822, 7.0]]}, "structure_after_dft": {"cell_A": [[3.898, 7.797, 0.0], [-7.797, 3.898, 0.0], [0.0, 0.0, 30.619]], "symbols": ["Bi", "Br", "Bi", "O", "O", "Br", "Bi", "Br", "Bi", "O", "O", "Br", "Bi", "Br", "Bi", "O", "O", "Br", "Bi", "Br", "Bi", "O", "O", "Br", "Bi", "Br", "Bi", "O", "O", "Br", "O", "O", "O", "O", "O", "O", "O", "O", "O", "O", "O", "O", "Ru", "Ru", "Ru", "Ru", "Ru", "Ru", "Ru", "Ru", "O", "O", "O", "O", "O", "O", "O", "O", "O", "O", "O", "O", "O", "O", "O", "O", "Ru", "Ru", "Ru", "Ru", "Ru", "Ru", "Ru", "Ru", "O", "O", "O", "O", "O", "O", "O", "O", "O", "O", "O", "O", "O", "O", "O", "O", "Ru", "Ru", "Ru", "Ru", "Ru", "Ru", "Ru", "Ru", "O", "O", "O", "O"], "positions_A": [[-0.728, 10.47, 21.954], [1.208, 12.412, 23.556], [1.235, 12.421, 19.438], [-0.744, 12.405, 20.669], [1.22, 10.465, 20.67], [-0.696, 10.296, 17.733], [-0.739, 14.345, 21.964], [1.217, 16.31, 23.534], [1.199, 16.301, 19.475], [-0.746, 16.308, 20.753], [1.195, 14.339, 20.73], [-0.724, 14.516, 17.908], [3.161, 6.581, 21.966], [5.116, 8.512, 23.562], [5.109, 8.505, 19.451], [3.186, 8.529, 20.676], [5.132, 6.596, 20.708], [3.169, 6.471, 18.011], [3.16, 10.456, 21.942], [5.107, 12.414, 23.544], [5.145, 12.426, 19.461], [3.139, 12.389, 20.702], [5.1, 10.442, 20.683], [3.126, 10.549, 17.535], [3.165, 14.353, 21.964], [5.12, 16.304, 23.552], [5.073, 16.299, 19.435], [3.187, 16.322, 20.733], [5.12, 14.365, 20.734], [3.14, 14.388, 18.103], [0.982, 6.847, 15.794], [-1.946, 5.812, 15.606], [-0.009, 0.044, 15.598], [-4.869, 4.829, 15.762], [-4.76, 9.407, 14.558], [0.128, 4.528, 14.546], [-1.846, 10.376, 14.525], [-2.809, 3.545, 14.539], [-2.077, 1.325, 14.538], [-1.094, 8.141, 14.555], [0.873, 2.299, 14.532], [-4.009, 7.16, 14.547], [2.396, 7.313, 14.576], [-0.449, 6.343, 14.578], [-6.308, 4.399, 14.57], [-3.438, 5.336, 14.574], [1.957, 3.897, 14.422], [-0.969, 2.921, 14.476], [-2.928, 8.771, 14.424], [-3.908, 1.954, 14.441], [0.975, 6.822, 13.268], [-1.949, 5.848, 13.268], [0.0, 0.0, 13.268], [-4.873, 4.873, 13.268], [-3.898, 1.949, 12.562], [-2.924, 8.772, 12.562], [-0.975, 2.924, 12.562], [1.949, 3.898, 12.562], [2.057, 8.448, 11.335], [-0.867, 7.473, 11.335], [-6.714, 5.524, 11.335], [-3.79, 6.498, 11.335], [-3.032, 4.223, 11.335], [-5.956, 3.248, 11.335], [-0.108, 5.197, 11.335], [2.816, 6.172, 11.335], [-2.436, 2.436, 11.333], [-1.462, 9.259, 11.333], [0.487, 3.411, 11.333], [-4.386, 8.284, 11.333], [0.975, 6.822, 11.333], [-1.949, 5.848, 11.333], [0.0, 0.0, 11.333], [-4.873, 4.873, 11.333], [-3.898, 1.949, 10.073], [-2.924, 8.772, 10.073], [-0.975, 2.924, 10.073], [1.949, 3.898, 10.073], [-4.873, 4.873, 9.437], [0.0, 0.0, 9.437], [-1.949, 5.848, 9.437], [0.975, 6.822, 9.437], [-2.816, 3.574, 8.097], [-1.841, 10.397, 8.097], [0.108, 4.549, 8.097], [-4.765, 9.422, 8.097], [-4.006, 7.146, 8.097], [0.867, 2.273, 8.097], [-1.083, 8.121, 8.097], [-2.057, 1.299, 8.097], [-3.411, 5.36, 8.165], [-6.335, 4.386, 8.165], [-0.487, 6.335, 8.165], [2.436, 7.31, 8.165], [-3.898, 1.949, 8.165], [-2.924, 8.772, 8.165], [-0.975, 2.924, 8.165], [1.949, 3.898, 8.165], [-4.873, 4.873, 7.05], [0.0, 0.0, 7.05], [-1.949, 5.848, 7.05], [0.975, 6.822, 7.05]]}}, {"contact_thickness": "12 planes", "contact_strains": [-0.0074, -0.024], "area_A2": 75.99, "weight": 0.5, "values": {"electron_barrier_eV": 0.247, "hole_barrier_eV": 2.746, "work_function_of_slab_underside_eV": 5.473, "vacuum_level_change_on_adding_sheet_eV": -0.311, "rigid_work_of_separation_J_per_m2": 0.405, "spacing_between_outer_planes_A": 2.187}, "largest_force_eV_per_A": 0.013, "structure_from_learned_potential": {"cell_A": [[3.898, 7.797, 0.0], [-7.797, 3.898, 0.0], [0.0, 0.0, 33.796]], "symbols": ["Bi", "Br", "Bi", "O", "O", "Br", "Bi", "Br", "Bi", "O", "O", "Br", "Bi", "Br", "Bi", "O", "O", "Br", "Bi", "Br", "Bi", "O", "O", "Br", "Bi", "Br", "Bi", "O", "O", "Br", "O", "O", "O", "O", "O", "O", "O", "O", "O", "O", "O", "O", "Ru", "Ru", "Ru", "Ru", "Ru", "Ru", "Ru", "Ru", "O", "O", "O", "O", "O", "O", "O", "O", "O", "O", "O", "O", "O", "O", "O", "O", "Ru", "Ru", "Ru", "Ru", "Ru", "Ru", "Ru", "Ru", "O", "O", "O", "O", "O", "O", "O", "O", "O", "O", "O", "O", "O", "O", "O", "O", "Ru", "Ru", "Ru", "Ru", "Ru", "Ru", "Ru", "Ru", "O", "O", "O", "O", "O", "O", "O", "O", "O", "O", "O", "O", "O", "O", "O", "O", "Ru", "Ru", "Ru", "Ru", "Ru", "Ru", "Ru", "Ru", "O", "O", "O", "O"], "positions_A": [[-4.509, 10.41, 25.191], [-2.56, 12.34, 26.796], [-2.561, 12.332, 22.674], [-4.493, 12.356, 23.891], [-2.542, 10.422, 23.916], [-4.516, 10.286, 21.202], [-4.514, 14.285, 25.162], [-2.566, 16.242, 26.78], [-2.535, 16.26, 22.687], [-4.533, 16.219, 23.921], [-2.577, 14.266, 23.901], [-4.594, 14.458, 20.608], [-0.613, 6.486, 25.191], [1.341, 8.438, 26.787], [1.302, 8.426, 22.659], [-0.59, 8.458, 23.942], [1.346, 6.501, 23.953], [-0.61, 6.516, 21.317], [-0.602, 10.399, 25.17], [1.332, 12.344, 26.791], [1.354, 12.357, 22.653], [-0.623, 12.333, 23.881], [1.342, 10.399, 23.876], [-0.576, 10.222, 20.857], [-0.617, 14.277, 25.188], [1.34, 16.238, 26.774], [1.319, 16.225, 22.692], [-0.62, 16.237, 23.968], [1.32, 14.271, 23.947], [-0.611, 14.423, 21.12], [0.979, 6.837, 18.849], [-1.955, 5.824, 18.841], [-0.008, 0.058, 18.826], [-4.87, 4.835, 18.833], [-4.758, 9.404, 17.748], [0.133, 4.526, 17.726], [-1.855, 10.368, 17.709], [-2.804, 3.539, 17.717], [-2.085, 1.331, 17.721], [-1.104, 8.146, 17.741], [0.881, 2.304, 17.703], [-4.014, 7.164, 17.738], [2.429, 7.325, 17.735], [-0.486, 6.332, 17.735], [-6.336, 4.388, 17.72], [-3.41, 5.344, 17.733], [1.958, 3.9, 17.605], [-0.964, 2.919, 17.664], [-2.932, 8.769, 17.609], [-3.914, 1.956, 17.631], [0.975, 6.822, 16.434], [-1.949, 5.848, 16.434], [0.0, 0.0, 16.434], [-4.873, 4.873, 16.434], [-3.898, 1.949, 15.737], [-2.924, 8.772, 15.737], [-0.975, 2.924, 15.737], [1.949, 3.898, 15.737], [2.057, 8.448, 14.495], [-0.867, 7.473, 14.495], [-6.714, 5.524, 14.495], [-3.79, 6.498, 14.495], [-3.032, 4.223, 14.495], [-5.956, 3.248, 14.495], [-0.108, 5.197, 14.495], [2.816, 6.172, 14.495], [-2.436, 2.436, 14.5], [-1.462, 9.259, 14.5], [0.487, 3.411, 14.5], [-4.386, 8.284, 14.5], [0.975, 6.822, 14.5], [-1.949, 5.848, 14.5], [0.0, 0.0, 14.5], [-4.873, 4.873, 14.5], [-3.898, 1.949, 13.259], [-2.924, 8.772, 13.259], [-0.975, 2.924, 13.259], [1.949, 3.898, 13.259], [-4.873, 4.873, 12.554], [0.0, 0.0, 12.554], [-1.949, 5.848, 12.554], [0.975, 6.822, 12.554], [-2.816, 3.574, 11.318], [-1.841, 10.397, 11.318], [0.108, 4.549, 11.318], [-4.765, 9.422, 11.318], [-4.006, 7.146, 11.318], [0.867, 2.273, 11.318], [-1.083, 8.121, 11.318], [-2.057, 1.299, 11.318], [-3.411, 5.36, 11.31], [-6.335, 4.386, 11.31], [-0.487, 6.335, 11.31], [2.436, 7.31, 11.31], [-3.898, 1.949, 11.31], [-2.924, 8.772, 11.31], [-0.975, 2.924, 11.31], [1.949, 3.898, 11.31], [-4.873, 4.873, 10.052], [0.0, 0.0, 10.052], [-1.949, 5.848, 10.052], [0.975, 6.822, 10.052], [1.949, 3.898, 9.396], [-0.975, 2.924, 9.396], [-2.924, 8.772, 9.396], [-3.898, 1.949, 9.396], [-3.79, 6.498, 8.064], [-6.714, 5.524, 8.064], [-0.867, 7.473, 8.064], [2.057, 8.448, 8.064], [2.816, 6.172, 8.064], [-0.108, 5.197, 8.064], [-5.956, 3.248, 8.064], [-3.032, 4.223, 8.064], [-4.386, 8.284, 8.131], [0.487, 3.411, 8.131], [-1.462, 9.259, 8.131], [-2.436, 2.436, 8.131], [-4.873, 4.873, 8.131], [0.0, 0.0, 8.131], [-1.949, 5.848, 8.131], [0.975, 6.822, 8.131], [1.949, 3.898, 7.0], [-0.975, 2.924, 7.0], [-2.924, 8.772, 7.0], [-3.898, 1.949, 7.0]]}, "structure_after_dft": {"cell_A": [[3.898, 7.797, 0.0], [-7.797, 3.898, 0.0], [0.0, 0.0, 33.796]], "symbols": ["Bi", "Br", "Bi", "O", "O", "Br", "Bi", "Br", "Bi", "O", "O", "Br", "Bi", "Br", "Bi", "O", "O", "Br", "Bi", "Br", "Bi", "O", "O", "Br", "Bi", "Br", "Bi", "O", "O", "Br", "O", "O", "O", "O", "O", "O", "O", "O", "O", "O", "O", "O", "Ru", "Ru", "Ru", "Ru", "Ru", "Ru", "Ru", "Ru", "O", "O", "O", "O", "O", "O", "O", "O", "O", "O", "O", "O", "O", "O", "O", "O", "Ru", "Ru", "Ru", "Ru", "Ru", "Ru", "Ru", "Ru", "O", "O", "O", "O", "O", "O", "O", "O", "O", "O", "O", "O", "O", "O", "O", "O", "Ru", "Ru", "Ru", "Ru", "Ru", "Ru", "Ru", "Ru", "O", "O", "O", "O", "O", "O", "O", "O", "O", "O", "O", "O", "O", "O", "O", "O", "Ru", "Ru", "Ru", "Ru", "Ru", "Ru", "Ru", "Ru", "O", "O", "O", "O"], "positions_A": [[-4.534, 10.404, 25.14], [-2.582, 12.336, 26.736], [-2.585, 12.33, 22.627], [-4.513, 12.35, 23.847], [-2.567, 10.418, 23.878], [-4.533, 10.29, 21.162], [-4.537, 14.278, 25.118], [-2.589, 16.236, 26.717], [-2.555, 16.249, 22.64], [-4.557, 16.213, 23.882], [-2.596, 14.263, 23.861], [-4.576, 14.383, 20.752], [-0.633, 6.484, 25.139], [1.321, 8.432, 26.727], [1.278, 8.429, 22.608], [-0.611, 8.45, 23.903], [1.323, 6.494, 23.907], [-0.661, 6.5, 21.278], [-0.628, 10.394, 25.127], [1.309, 12.337, 26.729], [1.339, 12.345, 22.614], [-0.646, 12.328, 23.846], [1.318, 10.386, 23.846], [-0.591, 10.227, 20.878], [-0.637, 14.269, 25.14], [1.318, 16.234, 26.711], [1.297, 16.224, 22.647], [-0.642, 16.234, 23.927], [1.298, 14.267, 23.907], [-0.616, 14.432, 21.103], [0.983, 6.853, 18.938], [-1.948, 5.816, 18.77], [-0.007, 0.044, 18.758], [-4.869, 4.82, 18.924], [-4.76, 9.407, 17.718], [0.128, 4.529, 17.71], [-1.846, 10.374, 17.686], [-2.806, 3.545, 17.702], [-2.075, 1.327, 17.699], [-1.096, 8.143, 17.715], [0.874, 2.299, 17.691], [-4.011, 7.16, 17.712], [2.401, 7.316, 17.736], [-0.454, 6.343, 17.738], [-6.306, 4.399, 17.732], [-3.439, 5.335, 17.739], [1.957, 3.898, 17.58], [-0.967, 2.921, 17.628], [-2.929, 8.771, 17.584], [-3.908, 1.954, 17.604], [0.975, 6.822, 16.428], [-1.949, 5.848, 16.428], [0.0, 0.0, 16.428], [-4.873, 4.873, 16.428], [-3.898, 1.949, 15.725], [-2.924, 8.772, 15.725], [-0.975, 2.924, 15.725], [1.949, 3.898, 15.725], [2.057, 8.448, 14.499], [-0.867, 7.473, 14.499], [-6.714, 5.524, 14.499], [-3.79, 6.498, 14.499], [-3.032, 4.223, 14.499], [-5.956, 3.248, 14.499], [-0.108, 5.197, 14.499], [2.816, 6.172, 14.499], [-2.436, 2.436, 14.497], [-1.462, 9.259, 14.497], [0.487, 3.411, 14.497], [-4.386, 8.284, 14.497], [0.975, 6.822, 14.497], [-1.949, 5.848, 14.497], [0.0, 0.0, 14.497], [-4.873, 4.873, 14.497], [-3.898, 1.949, 13.254], [-2.924, 8.772, 13.254], [-0.975, 2.924, 13.254], [1.949, 3.898, 13.254], [-4.873, 4.873, 12.561], [0.0, 0.0, 12.561], [-1.949, 5.848, 12.561], [0.975, 6.822, 12.561], [-2.816, 3.574, 11.315], [-1.841, 10.397, 11.315], [0.108, 4.549, 11.315], [-4.765, 9.422, 11.315], [-4.006, 7.146, 11.315], [0.867, 2.273, 11.315], [-1.083, 8.121, 11.315], [-2.057, 1.299, 11.315], [-3.411, 5.36, 11.316], [-6.335, 4.386, 11.316], [-0.487, 6.335, 11.316], [2.436, 7.31, 11.316], [-3.898, 1.949, 11.316], [-2.924, 8.772, 11.316], [-0.975, 2.924, 11.316], [1.949, 3.898, 11.316], [-4.873, 4.873, 10.056], [0.0, 0.0, 10.056], [-1.949, 5.848, 10.056], [0.975, 6.822, 10.056], [1.949, 3.898, 9.418], [-0.975, 2.924, 9.418], [-2.924, 8.772, 9.418], [-3.898, 1.949, 9.418], [-3.79, 6.498, 8.079], [-6.714, 5.524, 8.079], [-0.867, 7.473, 8.079], [2.057, 8.448, 8.079], [2.816, 6.172, 8.079], [-0.108, 5.197, 8.079], [-5.956, 3.248, 8.079], [-3.032, 4.223, 8.079], [-4.386, 8.284, 8.15], [0.487, 3.411, 8.15], [-1.462, 9.259, 8.15], [-2.436, 2.436, 8.15], [-4.873, 4.873, 8.15], [0.0, 0.0, 8.15], [-1.949, 5.848, 8.15], [0.975, 6.822, 8.15], [1.949, 3.898, 7.036], [-0.975, 2.924, 7.036], [-2.924, 8.772, 7.036], [-3.898, 1.949, 7.036]]}}], "notes_on_the_results": {"notes": ["in the first cell, the atoms of the sheet's lowest plane lie from 1.85 to 2.41 Å over the contact's top plane, and the barriers are means over places that differ by up to 0.01 eV", "in the second cell, the atoms of the sheet's lowest plane lie from 1.91 to 2.43 Å over the contact's top plane, and the barriers are means over places that differ by up to 0.01 eV"]}, "run_times": ["starting structure from the learned potential PET-MAD, 2 runs (102 to 126 atoms): 112 to 123 s each on 16 vCPUs (AMD EPYC).", "r²SCAN+rVV10 relaxation in our DFT code, 2 runs (102 to 126 atoms): 623 to 1,618 s each on 60 vCPUs (AMD EPYC, Intel Xeon).", "r²SCAN+rVV10 single point in our DFT code, 2 runs (102 to 126 atoms): 138 to 188 s each on 60 vCPUs (AMD EPYC, Intel Xeon).", "r²SCAN+rVV10 single points on the whole and its two parts in our DFT code, 2 runs (102 to 126 atoms): 108 to 174 s each on 60 vCPUs (AMD EPYC, Intel Xeon).", "HSE06 run on the free sheet of BiOBr for its spin–orbit shifts, without the coupling, started from r²SCAN, in our DFT code (6 atoms): 557 s on 16 vCPUs (Intel Xeon).", "HSE06 run on the free sheet of BiOBr for its spin–orbit shifts, with the coupling, started from r²SCAN, in our DFT code (6 atoms): 3,389 s on 16 vCPUs (Intel Xeon)."]}